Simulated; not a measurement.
{"series": "W(CH3C(CH2)(CH3)N)((CH3)3CN)(N(CH3)2)2* → W((CH3)3CN)(N(CH3)2)2* + CH3C(CH2)(CH3)N*, on the clean faces of conductors", "what_changes": "the face", "about": "These values are gathered from the members' own records, and the series may have further members that aren't given here. A pair of members is compared in the methods that have both. The methods disagree on it if two put it in opposite orders, each by more than any stated margin, and it's otherwise too close to tell if one is within that margin. Signs are counted likewise. A percentage is null where the mean size is within the margin. Agreement between methods doesn't show that they're right.", "quantities": [{"quantity": "the reaction's energy, in eV", "methods_and_checks": ["Plane-wave PAW DFT. rev-vdW-DF2 made the structures and vibrations, from starts that learned potentials proposed, and r²SCAN+rVV10, optB88-vdW and RPBE are single points on those structures. optB88-vdW is close kin to rev-vdW-DF2, so their agreement shows little, and RPBE has no dispersion, so it binds large fragments too weakly. A star marks what is adsorbed. Each fragment is alone in its cell on a clean face, where a film that grows is crowded and rough. Energies are electronic, with no zero-point energy unless they say so. Against 9 binding energies of H, O and small molecules on Ru, Rh and Ir, derived from measurements, the mean absolute error was 0.33 eV (29% of the mean size) in rev-vdW-DF2, 0.49 (43%) in r²SCAN+rVV10, 0.33 (29%) in optB88-vdW and 0.29 (25%) in RPBE. In rev-vdW-DF2, all of them were too strong. RPBE's error is mostly that of NH₃ and two alkanes, which it binds too weakly or not at all. In rev-vdW-DF2, 7 differences between them of over 0.2 eV (0.61 on average) were 25% off, and 100% had the right sign. So rev-vdW-DF2 missed our pass mark (0.2 eV and 25%, with differences under 50% off and 85% right in sign). Trends between faces are barely tested. No measured case had a halogen, a precursor or a large ligand, or was on Mo or a compound. In all 26 whole reactions that were checked against tabulated enthalpies (of metal halides, carbonyls and RuO₄), all four methods put the way from the gaseous precursor to the film too far uphill, by a mean 1.6 to 1.9 eV a molecule (47% to 57% of the mean size). Their spread doesn't show this error, and how it's shared among the steps is unknown."], "members": [{"member": "W(110)", "rev-vdW-DF2": -1.34, "r²SCAN+rVV10": -1.61, "optB88-vdW": -1.18, "RPBE": -1.61}, {"member": "tetragonal WSi₂(112)", "rev-vdW-DF2": -1.15, "r²SCAN+rVV10": -1.23, "optB88-vdW": -0.96, "RPBE": -1.45}], "agreement": {"margin": 0.05, "all methods but RPBE": {"on_each_member's_sign": {"agree": 2, "disagree": 0}, "on_each_pair's_order": {"agree": 1, "disagree": 0}}, "all methods": {"on_each_member's_sign": {"agree": 2, "disagree": 0}, "on_each_pair's_order": {"agree": 1, "disagree": 0}}, "r²SCAN+rVV10 against rev-vdW-DF2": {"on_each_member's_sign": {"agree": 2, "disagree": 0}, "on_each_pair's_order": {"agree": 1, "disagree": 0}, "mean_difference": -0.175, "mean_absolute_difference_as_percent_of_the_mean_size": 14.1, "mean_absolute_difference_in_changes_between_members_as_percent_of_their_mean_size": 100.0}, "optB88-vdW against rev-vdW-DF2": {"on_each_member's_sign": {"agree": 2, "disagree": 0}, "on_each_pair's_order": {"agree": 1, "disagree": 0}, "mean_difference": 0.175, "mean_absolute_difference_as_percent_of_the_mean_size": 14.1, "mean_absolute_difference_in_changes_between_members_as_percent_of_their_mean_size": 15.8}, "RPBE against rev-vdW-DF2": {"on_each_member's_sign": {"agree": 2, "disagree": 0}, "on_each_pair's_order": {"agree": 1, "disagree": 0}, "mean_difference": -0.285, "mean_absolute_difference_as_percent_of_the_mean_size": 22.9, "mean_absolute_difference_in_changes_between_members_as_percent_of_their_mean_size": 15.8}}}, {"quantity": "the barrier, as the rise from the reactants to the highest of them, the top and the products, in eV", "methods_and_checks": ["Plane-wave PAW DFT. rev-vdW-DF2 made the structures and vibrations, from starts that learned potentials proposed, and r²SCAN+rVV10, optB88-vdW and RPBE are single points on those structures. optB88-vdW is close kin to rev-vdW-DF2, so their agreement shows little, and RPBE has no dispersion, so it binds large fragments too weakly. A star marks what is adsorbed. Each fragment is alone in its cell on a clean face, where a film that grows is crowded and rough. Energies are electronic, with no zero-point energy unless they say so. Against 15 barriers of small molecules on Ru, Rh, Ir and NiAl, derived from measurements (three are those of functionals that match molecular beams, one of them RPBE), the mean absolute error was 0.41 eV (46% of the mean size) in rev-vdW-DF2, 0.50 (55%) in r²SCAN+rVV10, 0.35 (39%) in optB88-vdW and 0.16 (18%) in RPBE. On average rev-vdW-DF2 put the 7 from the gas 0.56 eV (77%) too low, the 5 splittings on the surface 0.29 eV (31%) too low and the 3 recombinations 0.28 eV (22%) too high. In rev-vdW-DF2, 29 differences between them of over 0.2 eV (0.87 on average) were 58% off, and 86% had the right sign. So rev-vdW-DF2 missed our pass mark (0.2 eV and 25%, with differences under 50% off and 85% right in sign). RPBE met it. Trends between faces are barely tested. No measured case had a halogen, a precursor or a large ligand, or was on Mo or a silicide. In all 26 whole reactions that were checked against tabulated enthalpies (of metal halides, carbonyls and RuO₄), all four methods put the way from the gaseous precursor to the film too far uphill, by a mean 1.6 to 1.9 eV a molecule (47% to 57% of the mean size). Their spread doesn't show this error, and how it's shared among the steps is unknown."], "members": [{"member": "W(110)", "note": "On the lowest proposed path DFT found no saddle, and its start relaxed straight to the products. ", "rev-vdW-DF2": 0.7, "r²SCAN+rVV10": 0.57, "optB88-vdW": 0.81, "RPBE": 0.82}, {"member": "tetragonal WSi₂(112)", "rev-vdW-DF2": 1.47, "r²SCAN+rVV10": 1.61, "optB88-vdW": 1.51, "RPBE": 1.84}], "agreement": {"margin": 0.05, "all methods but RPBE": {"on_each_member's_sign": {"agree": 2, "disagree": 0}, "on_each_pair's_order": {"agree": 1, "disagree": 0}}, "all methods": {"on_each_member's_sign": {"agree": 2, "disagree": 0}, "on_each_pair's_order": {"agree": 1, "disagree": 0}}, "r²SCAN+rVV10 against rev-vdW-DF2": {"on_each_member's_sign": {"agree": 2, "disagree": 0}, "on_each_pair's_order": {"agree": 1, "disagree": 0}, "mean_difference": 0.005, "mean_absolute_difference_as_percent_of_the_mean_size": 12.4, "mean_absolute_difference_in_changes_between_members_as_percent_of_their_mean_size": 35.1}, "optB88-vdW against rev-vdW-DF2": {"on_each_member's_sign": {"agree": 2, "disagree": 0}, "on_each_pair's_order": {"agree": 1, "disagree": 0}, "mean_difference": 0.075, "mean_absolute_difference_as_percent_of_the_mean_size": 6.9, "mean_absolute_difference_in_changes_between_members_as_percent_of_their_mean_size": 9.1}, "RPBE against rev-vdW-DF2": {"on_each_member's_sign": {"agree": 2, "disagree": 0}, "on_each_pair's_order": {"agree": 1, "disagree": 0}, "mean_difference": 0.245, "mean_absolute_difference_as_percent_of_the_mean_size": 22.6, "mean_absolute_difference_in_changes_between_members_as_percent_of_their_mean_size": 32.5}}}]}